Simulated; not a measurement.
{"formula": "MnF2", "space_group": "P4_2/mnm", "property": "relaxed structure and ground state", "method": {"name": "r²SCAN+D3", "program": "dft", "in_general": "The crystal is relaxed with density functional theory in a plane-wave PAW code, using r²SCAN+D3, with spin. That is r²SCAN, a meta-GGA functional, with the D3(BJ) correction for dispersion forces. DFT starts from a learned potential's guess (PET-MAD or PET-OMat) where that lies near the starting structure, and from the starting structure too where the guess goes far. A few collinear magnetic orders are tried wherever a moment survives, and the relaxation keeps the starting symmetry unless such an order lowers it. All this is at 0 K, for perfectly ordered crystals, without zero-point energy, spin–orbit coupling or a Hubbard U. D3 adds an attraction between pairs of atoms, whose strength goes by their elements and their numbers of neighbours. It is used with Becke–Johnson damping and without its three-body term. D4 has one, but its pair terms differ too, since they depend on charges and have other fitted numbers. In the binding between layers, chains or molecules, that difference outweighed the triples in about half of 38 crystals that we compared. For some elements the pairs' strength can change abruptly with the number of neighbours, which put steps of up to 75 meV per atom in the energies of their measured crystals as we scaled the cells. Such steps turned up with Cr, Mn, Fe, Co, Ni, Ge, Mo, Tc, Ru, Pd, In, Sn, W, Re, Tl and Pb, though seldom with some of them."}, "notes": ["The dispersion term of r²SCAN+D3 can change abruptly with an atom's number of neighbours. As we scaled measured crystals' cells, this put steps of up to 75 meV per atom in the energies of some with Mn. We didn't check this crystal or its elements' references for such a step. One could make its cell and energy wrong."], "caution": "Some of these results are doubtful; see the notes after them.", "structure": {"cell": {"a": 4.851, "c": 3.287}, "sites": [["Mn", "2a", 0, 0, 0], ["F", "4f", 0.3037, 0.3037, 0]], "relaxed_in": "r²SCAN+D3", "starting_structure": "a measured one from the Crystallography Open Database", "before_relaxation": {"space_group": "P4_2/mnm", "cell": {"a": 4.874, "c": 3.311}, "sites": [["Mn", "2a", 0, 0, 0], ["F", "4f", 0.3053, 0.3053, 0]]}}, "values": {"volume_Å3_per_atom": 12.89, "density_g_per_cm3": 3.99, "formation_energy_eV_per_atom": -2.92, "band_gap_eV": 2.98, "least_direct_gap_eV": 3.04, "magnetic_order": "antiferromagnetic", "net_spin_moment_μB_per_formula_unit": 0.0, "largest_atomic_spin_moment_μB": 4.21}, "measured": ["Measured at an unlisted temperature: a = 4.874 Å and c = 3.311 Å (Baur and Khan, Acta Crystallographica B, 1971; COD 9007535). The relaxed volume is 1.7% smaller. In the measured cell, the relaxed fractional coordinates put every atom within 0.02 Å of its measured place."], "notes_on_the_results": {"notes": ["Relaxed MnF₂: space group P4_2/mnm, 6 atoms in the primitive cell, 12.89 Å³ per atom, 3.99 g/cm³", "Neighbours: Mn has 6 F (2 at 2.08 and 4 at 2.12 Å) [MnF₆ octahedron, angles 79 to 101°]. F has 3 Mn (1 at 2.08 and 2 at 2.12 Å). The shortest Mn–Mn distance is 3.29 Å.", "Formation energy: −2.920 eV per atom, from antiferromagnetic δ-Mn (space group Im-3m, not its usual form) and F₂ molecules.", "D3's coefficients for Mn aren't steady in this crystal. As its lengths go from 85% to 102%, their change moves D3's energy by 45 meV per atom, by the program s-dftd3. In our tests of HSE06+D3, crystals in which it moved by over 8 meV per atom typically came out 2% larger in volume than in r²SCAN+rVV10, and others 3% smaller. So this cell and its energy may be false.", "Magnetism: antiferromagnetic, with no net moment. Spins are parallel out to 3.29 Å, and opposed in all of the Mn–Mn pairs at 3.80 Å and in none at 4.85 Å. The spins form alternating (100) layers, 2.4 Å apart. The moments within atomic spheres, whose radii are about 0.4 of each atom's shortest bond and so grow with it, are Mn ±4.21 μB.", "This is the lowest state found from nine collinear starts. On the structure relaxed from parallel spins, rougher runs with fewer k-points give the states these energies in meV per Mn, by the share of Mn–Mn pairs that are opposed: this order (none at 3.30 Å, all at 3.81 Å and none at 4.85 Å), −33; half at 3.30 Å, 3/4 at 3.81 Å and none at 4.85 Å, −25; none at 3.30 Å, half at 3.81 Å and all at 4.85 Å, −17.1; none at 3.30 Å, half at 3.81 Å and half at 4.85 Å, −17.0; all at 3.30 Å, half at 3.81 Å and none at 4.85 Å, −16.5; parallel, 0. With each relaxed and with the full k-points, this state lies 34 meV per Mn below parallel spins. The list leaves out further states, from −16.5 up.", "Band gap (r²SCAN+D3): 2.98 eV, indirect, from a point near k = (0.3, 0.3, 0.48) to Γ. The least direct gap is 3.04 eV, at Γ. Here k is in the reciprocal axes of the conventional cell."], "on_the_method": {"caveats": ["D3's coefficients for Mn aren't steady in this crystal. As its lengths go from 85% to 102%, their change moves D3's energy by 45 meV per atom, by the program s-dftd3. In our tests of HSE06+D3, crystals in which it moved by over 8 meV per atom typically came out 2% larger in volume than in r²SCAN+rVV10, and others 3% smaller. So this cell and its energy may be false.", "D3's coefficients change steeply with this crystal's size, which may have given it a false cell, energy, modulus or magnetic order."]}}, "run_times": {"this_calculation": ["r²SCAN+D3 single point, 13 runs (spin-polarised): from 5 s (6 atoms, 72 k-points, light settings) to 18 s (6 atoms, 175 k-points) on 4 vCPUs (Intel Xeon), summing to 2.1 min.", "r²SCAN+D3 relaxation (6 atoms, 175 k-points, spin-polarised, 6 steps): 25 s on 4 vCPUs (Intel Xeon).", "r²SCAN+D3 relaxation (6 atoms, 504 k-points, spin-polarised, 5 steps): 21 s on 16 vCPUs (Intel Xeon).", "r²SCAN+D3 single point with band energies, 3 runs (6 atoms, 504 k-points, spin-polarised): from 18 s (bands at 26 k-points) to 33 s (bands at 37 k-points) on 4 vCPUs (Intel Xeon), summing to 73 s.", "s-dftd3, D3 dispersion energies at several volumes (6 atoms): 2 s on 4 vCPUs (AMD EPYC).", "Together these used 21 vCPU-minutes."]}}